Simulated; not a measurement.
{"material": "amorphous ZrO₂ on 4H-SiC", "family": "amorphous insulators on GaN and silicon carbide", "design": {"channel": "4H-SiC", "host": "Zr", "guest": null, "share": 0.1, "nitrogen": 0}, "what": "one periodic stack of amorphous ZrO₂ and 4H-SiC(0001), with two interfaces", "formula": "Zr31C120H24O74Si120", "method": "Quenched from the melt with the learned potential PET-MAD, and partly relaxed in r²SCAN with the channel's inner planes held. The barriers use this stack's line-up, HSE06 edges for the channel, and dielectric-dependent PBE0 edges for the vibrating glass. The channel is two mirrored halves, whose backs are capped with hydrogen and face each other across a gap.", "check_against_measurements": {"summary": "Barriers for holes were compared with 18 photoemission values from three groups, mostly of simple oxides on GaN. A change of insulator within one group's values was 0.63 eV off, against 1.03 eV for predicting no change, but among the metal oxides alone it was hardly better than predicting no change. Barriers for electrons failed the same check (1.6 eV off, no better than no change), and oxynitrides, the interface's own dipole and the other properties are unchecked.", "properties": {"barrier for holes": {"bar": "missed, with an error in a change of 0.63 eV, where 0.5 was allowed and predicting no change gives 1.03", "least_change_taken_as_resolved": "0.65 eV"}}, "failed": {"barrier for electrons": "an error in a change of 1.63 eV, against a bar of 0.50 and 1.60 for predicting no change"}}, "known_limit": "Against 12 measured cases on GaN and SiC, ten of this method's conduction edges were within about 0.8 eV, as often high as low. MgO's was about 3 eV too low, and that of an oxide of Al and Ti 1.5 eV too high. So a change in the barrier for electrons between insulators was no better than predicting none.", "caveats": ["By our own rule, a cell is partly crystallised if its cations' strongest Bragg peak is over half a perfect crystal's. Glassy ones have 0.15 to 0.4 of it, and some lie between.", "The hybrid's gaps of these glasses can miss those of real films by about 2 eV either way. Silica's is 9.9 eV against a measured 8.9 (Afanas'ev and Stesmans, 2000), and MgO's barriers on GaN are 2.3 eV for holes and 0.1 for electrons, against a measured 1.2 and 2.8 (Supardan and colleagues, 2019)."], "quench_ps": 13.8, "partly_crystallised": false, "strongest_bragg_peak_of_the_cations": 0.393, "barriers_ev": {"electrons": 0.405, "holes": 1.906}, "r2scan_gap_at_one_k_point_ev": 2.712, "largest_force_left_ev_angstrom": 0.096, "structure_from_learned_potential": {"lattice_angstrom": [[9.228, 5.328, 0.0], [-9.228, 5.328, 0.0], [0.0, 0.0, 43.701]], "sites_fractional": [["Si", 0.0024, 0.5001, 0.6281], ["Si", 0.1667, 0.8374, 0.6296], ["Si", 0.9981, 0.997, 0.6288], ["Si", 0.1669, 0.3345, 0.6285], ["Si", 0.3332, 0.6663, 0.6286], ["Si", 0.3361, 0.1689, 0.6251], ["Si", 0.4998, 0.4987, 0.626], ["Si", 0.6668, 0.8288, 0.6282], ["Si", 0.5025, 0.9974, 0.6262], ["Si", 0.6617, 0.3268, 0.6279], ["Si", 0.8309, 0.6622, 0.6272], ["Si", 0.8342, 0.1675, 0.6258], ["C", 0.1679, 0.6701, 0.6143], ["C", 0.3346, 0.9996, 0.6131], ["C", 0.1646, 0.1657, 0.6139], ["C", 0.3322, 0.4997, 0.6133], ["C", 0.5009, 0.83, 0.6133], ["C", 0.5011, 0.3345, 0.6115], ["C", 0.6661, 0.6651, 0.6124], ["C", 0.8327, 0.997, 0.6135], ["C", 0.6665, 0.1646, 0.6121], ["C", 0.8325, 0.4955, 0.614], ["C", 0.9992, 0.8323, 0.6138], ["C", 0.0027, 0.3345, 0.6128], ["Si", 0.1669, 0.6677, 0.5704], ["Si", 0.3332, 0.9994, 0.5696], ["Si", 0.1656, 0.1665, 0.5699], ["Si", 0.3327, 0.4999, 0.5698], ["Si", 0.5002, 0.8324, 0.5698], ["Si", 0.5006, 0.3338, 0.569], ["Si", 0.6665, 0.6666, 0.5694], ["Si", 0.8331, 0.9989, 0.5699], ["Si", 0.6665, 0.1665, 0.5693], ["Si", 0.8331, 0.4989, 0.5702], ["Si", 0.0, 0.8333, 0.5701], ["Si", 0.0009, 0.3339, 0.5696], ["C", 0.1667, 0.5, 0.5552], ["C", 0.3333, 0.8333, 0.5552], ["C", 0.1667, 1.0, 0.5552], ["C", 0.3333, 0.3333, 0.5552], ["C", 0.5, 0.6667, 0.5552], ["C", 0.5, 0.1667, 0.5552], ["C", 0.6667, 0.5, 0.5552], ["C", 0.8333, 0.8333, 0.5552], ["C", 0.6667, 1.0, 0.5552], ["C", 0.8333, 0.3333, 0.5552], ["C", 0.0, 0.6667, 0.5552], ["C", 0.0, 0.1667, 0.5552], ["Si", 0.1667, 0.5, 0.5119], ["Si", 0.3333, 0.8333, 0.5119], ["Si", 0.1667, 1.0, 0.5119], ["Si", 0.3333, 0.3333, 0.5119], ["Si", 0.5, 0.6667, 0.5119], ["Si", 0.5, 0.1667, 0.5119], ["Si", 0.6667, 0.5, 0.5119], ["Si", 0.8333, 0.8333, 0.5119], ["Si", 0.6667, 1.0, 0.5119], ["Si", 0.8333, 0.3333, 0.5119], ["Si", 0.0, 0.6667, 0.5119], ["Si", 0.0, 0.1667, 0.5119], ["C", 0.1667, 0.6667, 0.4974], ["C", 0.3333, 0.0, 0.4974], ["C", 0.1667, 0.1667, 0.4974], ["C", 0.3333, 0.5, 0.4974], ["C", 0.5, 0.8333, 0.4974], ["C", 0.5, 0.3333, 0.4974], ["C", 0.6667, 0.6667, 0.4974], ["C", 0.8333, 0.0, 0.4974], ["C", 0.6667, 0.1667, 0.4974], ["C", 0.8333, 0.5, 0.4974], ["C", 0.0, 0.8333, 0.4974], ["C", 0.0, 0.3333, 0.4974], ["Si", 0.1667, 0.6667, 0.4542], ["Si", 0.3333, 0.0, 0.4542], ["Si", 0.1667, 0.1667, 0.4542], ["Si", 0.3333, 0.5, 0.4542], ["Si", 0.5, 0.8333, 0.4542], ["Si", 0.5, 0.3333, 0.4542], ["Si", 0.6667, 0.6667, 0.4542], ["Si", 0.8333, 0.0, 0.4542], ["Si", 0.6667, 0.1667, 0.4542], ["Si", 0.8333, 0.5, 0.4542], ["Si", 0.0, 0.8333, 0.4542], ["Si", 0.0, 0.3333, 0.4542], ["C", 1.0, 0.5, 0.44], ["C", 0.1667, 0.8333, 0.44], ["C", 0.0, 0.0, 0.44], ["C", 0.1667, 0.3333, 0.44], ["C", 0.3333, 0.6667, 0.44], ["C", 0.3333, 0.1667, 0.44], ["C", 0.5, 0.5, 0.44], ["C", 0.6667, 0.8333, 0.44], ["C", 0.5, 1.0, 0.44], ["C", 0.6667, 0.3333, 0.44], ["C", 0.8333, 0.6667, 0.44], ["C", 0.8333, 0.1667, 0.44], ["Si", 1.0, 0.5, 0.3966], ["Si", 0.1667, 0.8333, 0.3966], ["Si", 0.0, 0.0, 0.3966], ["Si", 0.1667, 0.3333, 0.3966], ["Si", 0.3333, 0.6667, 0.3966], ["Si", 0.3333, 0.1667, 0.3966], ["Si", 0.5, 0.5, 0.3966], ["Si", 0.6667, 0.8333, 0.3966], ["Si", 0.5, 1.0, 0.3966], ["Si", 0.6667, 0.3333, 0.3966], ["Si", 0.8333, 0.6667, 0.3966], ["Si", 0.8333, 0.1667, 0.3966], ["C", 0.1667, 0.6667, 0.3822], ["C", 0.3333, 0.0, 0.3822], ["C", 0.1667, 0.1667, 0.3822], ["C", 0.3333, 0.5, 0.3822], ["C", 0.5, 0.8333, 0.3822], ["C", 0.5, 0.3333, 0.3822], ["C", 0.6667, 0.6667, 0.3822], ["C", 0.8333, 0.0, 0.3822], ["C", 0.6667, 0.1667, 0.3822], ["C", 0.8333, 0.5, 0.3822], ["C", 0.0, 0.8333, 0.3822], ["C", 0.0, 0.3333, 0.3822], ["H", 0.1667, 0.6667, 0.3577], ["H", 0.3333, 0.0, 0.3577], ["H", 0.1667, 0.1667, 0.3577], ["H", 0.3333, 0.5, 0.3577], ["H", 0.5, 0.8333, 0.3577], ["H", 0.5, 0.3333, 0.3577], ["H", 0.6667, 0.6667, 0.3577], ["H", 0.8333, 0.0, 0.3577], ["H", 0.6667, 0.1667, 0.3577], ["H", 0.8333, 0.5, 0.3577], ["H", 0.0, 0.8333, 0.3577], ["H", 0.0, 0.3333, 0.3577], ["Si", 0.0014, 0.5039, 0.9999], ["Si", 0.1676, 0.8356, 0.0001], ["Si", 0.0029, 0.0047, 0.0011], ["Si", 0.1658, 0.3366, 0.0012], ["Si", 0.3369, 0.6749, 0.9996], ["Si", 0.3376, 0.1756, 0.9992], ["Si", 0.4985, 0.5063, 0.9992], ["Si", 0.6715, 0.8411, 0.9995], ["Si", 0.5048, 0.01, 0.9996], ["Si", 0.6683, 0.3399, 0.0001], ["Si", 0.8387, 0.6719, 0.9989], ["Si", 0.8345, 0.1714, 0.001], ["C", 0.1691, 0.6703, 0.0143], ["C", 0.3354, 0.0057, 0.013], ["C", 0.1701, 0.1708, 0.0146], ["C", 0.3338, 0.5063, 0.0143], ["C", 0.5045, 0.8414, 0.0137], ["C", 0.5015, 0.3407, 0.0141], ["C", 0.6694, 0.6717, 0.0127], ["C", 0.8353, 0.0043, 0.0148], ["C", 0.668, 0.1728, 0.0148], ["C", 0.8352, 0.5051, 0.0141], ["C", 0.0024, 0.8366, 0.0146], ["C", 0.0002, 0.3374, 0.0146], ["Si", 0.1671, 0.667, 0.0575], ["Si", 0.3337, 0.0011, 0.0572], ["Si", 0.1676, 0.1672, 0.0577], ["Si", 0.3335, 0.5013, 0.0575], ["Si", 0.501, 0.8349, 0.0573], ["Si", 0.5, 0.3347, 0.0574], ["Si", 0.6672, 0.6674, 0.057], ["Si", 0.8333, 0.0004, 0.0578], ["Si", 0.6666, 0.1675, 0.0577], ["Si", 0.8336, 0.501, 0.0574], ["Si", 0.0003, 0.8334, 0.0576], ["Si", 0.9999, 0.3341, 0.0577], ["C", 0.1667, 0.5, 0.0719], ["C", 0.3333, 0.8333, 0.0719], ["C", 0.1667, 1.0, 0.0719], ["C", 0.3333, 0.3333, 0.0719], ["C", 0.5, 0.6667, 0.0719], ["C", 0.5, 0.1667, 0.0719], ["C", 0.6667, 0.5, 0.0719], ["C", 0.8333, 0.8333, 0.0719], ["C", 0.6667, 1.0, 0.0719], ["C", 0.8333, 0.3333, 0.0719], ["C", 0.0, 0.6667, 0.0719], ["C", 0.0, 0.1667, 0.0719], ["Si", 0.1667, 0.5, 0.1152], ["Si", 0.3333, 0.8333, 0.1152], ["Si", 0.1667, 1.0, 0.1152], ["Si", 0.3333, 0.3333, 0.1152], ["Si", 0.5, 0.6667, 0.1152], ["Si", 0.5, 0.1667, 0.1152], ["Si", 0.6667, 0.5, 0.1152], ["Si", 0.8333, 0.8333, 0.1152], ["Si", 0.6667, 1.0, 0.1152], ["Si", 0.8333, 0.3333, 0.1152], ["Si", 0.0, 0.6667, 0.1152], ["Si", 0.0, 0.1667, 0.1152], ["C", 0.1667, 0.6667, 0.1297], ["C", 0.3333, 0.0, 0.1297], ["C", 0.1667, 0.1667, 0.1297], ["C", 0.3333, 0.5, 0.1297], ["C", 0.5, 0.8333, 0.1297], ["C", 0.5, 0.3333, 0.1297], ["C", 0.6667, 0.6667, 0.1297], ["C", 0.8333, 0.0, 0.1297], ["C", 0.6667, 0.1667, 0.1297], ["C", 0.8333, 0.5, 0.1297], ["C", 0.0, 0.8333, 0.1297], ["C", 0.0, 0.3333, 0.1297], ["Si", 0.1667, 0.6667, 0.1729], ["Si", 0.3333, 0.0, 0.1729], ["Si", 0.1667, 0.1667, 0.1729], ["Si", 0.3333, 0.5, 0.1729], ["Si", 0.5, 0.8333, 0.1729], ["Si", 0.5, 0.3333, 0.1729], ["Si", 0.6667, 0.6667, 0.1729], ["Si", 0.8333, 0.0, 0.1729], ["Si", 0.6667, 0.1667, 0.1729], ["Si", 0.8333, 0.5, 0.1729], ["Si", 0.0, 0.8333, 0.1729], ["Si", 0.0, 0.3333, 0.1729], ["C", 1.0, 0.5, 0.1871], ["C", 0.1667, 0.8333, 0.1871], ["C", 0.0, 0.0, 0.1871], ["C", 0.1667, 0.3333, 0.1871], ["C", 0.3333, 0.6667, 0.1871], ["C", 0.3333, 0.1667, 0.1871], ["C", 0.5, 0.5, 0.1871], ["C", 0.6667, 0.8333, 0.1871], ["C", 0.5, 1.0, 0.1871], ["C", 0.6667, 0.3333, 0.1871], ["C", 0.8333, 0.6667, 0.1871], ["C", 0.8333, 0.1667, 0.1871], ["Si", 1.0, 0.5, 0.2305], ["Si", 0.1667, 0.8333, 0.2305], ["Si", 0.0, 0.0, 0.2305], ["Si", 0.1667, 0.3333, 0.2305], ["Si", 0.3333, 0.6667, 0.2305], ["Si", 0.3333, 0.1667, 0.2305], ["Si", 0.5, 0.5, 0.2305], ["Si", 0.6667, 0.8333, 0.2305], ["Si", 0.5, 1.0, 0.2305], ["Si", 0.6667, 0.3333, 0.2305], ["Si", 0.8333, 0.6667, 0.2305], ["Si", 0.8333, 0.1667, 0.2305], ["C", 0.1667, 0.6667, 0.2449], ["C", 0.3333, 0.0, 0.2449], ["C", 0.1667, 0.1667, 0.2449], ["C", 0.3333, 0.5, 0.2449], ["C", 0.5, 0.8333, 0.2449], ["C", 0.5, 0.3333, 0.2449], ["C", 0.6667, 0.6667, 0.2449], ["C", 0.8333, 0.0, 0.2449], ["C", 0.6667, 0.1667, 0.2449], ["C", 0.8333, 0.5, 0.2449], ["C", 0.0, 0.8333, 0.2449], ["C", 0.0, 0.3333, 0.2449], ["H", 0.1667, 0.6667, 0.2694], ["H", 0.3333, 0.0, 0.2694], ["H", 0.1667, 0.1667, 0.2694], ["H", 0.3333, 0.5, 0.2694], ["H", 0.5, 0.8333, 0.2694], ["H", 0.5, 0.3333, 0.2694], ["H", 0.6667, 0.6667, 0.2694], ["H", 0.8333, 0.0, 0.2694], ["H", 0.6667, 0.1667, 0.2694], ["H", 0.8333, 0.5, 0.2694], ["H", 0.0, 0.8333, 0.2694], ["H", 0.0, 0.3333, 0.2694], ["O", 0.8561, 0.7304, 0.7228], ["Zr", 0.2939, 0.3252, 0.933], ["Zr", 0.2791, 0.2688, 0.822], ["O", 0.6603, 0.3377, 0.963], ["Zr", 0.8024, 0.2982, 0.7478], ["O", 0.6636, 0.817, 0.6668], ["O", 0.5623, 0.7104, 0.7222], ["O", 0.7217, 0.7519, 0.8438], ["O", 0.9495, 0.749, 0.7952], ["Zr", 0.1717, 0.9981, 0.8792], ["O", 0.1371, 0.8282, 0.7365], ["O", 0.3474, 0.0317, 0.9091], ["O", 0.4973, 0.4938, 0.6641], ["O", 0.9657, 0.5007, 0.7278], ["O", 0.0779, 0.8389, 0.8476], ["Zr", 0.6959, 0.0485, 0.9301], ["O", 0.9254, 0.2424, 0.7798], ["Zr", 0.4907, 0.1349, 0.694], ["O", 0.8613, 0.2016, 0.8513], ["O", 0.2382, 0.3825, 0.7268], ["O", 0.5849, 0.5746, 0.7836], ["Zr", 0.6225, 0.5675, 0.8709], ["O", 0.0159, 0.8314, 0.9097], ["Zr", 0.1244, 0.7125, 0.821], ["O", 0.4212, 0.9412, 0.722], ["O", 0.0211, 0.5011, 0.6652], ["O", 0.6768, 0.8457, 0.9608], ["O", 0.7567, 0.5204, 0.8454], ["O", 0.1174, 0.6421, 0.7778], ["Zr", 0.5318, 0.767, 0.8264], ["O", 0.4661, 0.6436, 0.868], ["Zr", 0.8313, 0.3819, 0.8658], ["O", 0.9938, 0.9962, 0.6674], ["O", 0.1808, 0.6886, 0.9056], ["O", 0.0232, 0.056, 0.7279], ["O", 0.5102, 0.8606, 0.9143], ["Zr", 0.0062, 0.2, 0.8806], ["O", 0.3381, 0.6685, 0.6664], ["O", 0.4352, 0.7248, 0.7821], ["O", 0.504, 0.9879, 0.6641], ["O", 0.6818, 0.6941, 0.9113], ["Zr", 0.9795, 0.622, 0.9286], ["Zr", 0.7635, 0.1164, 0.8109], ["O", 0.1616, 0.1645, 0.9048], ["Zr", 0.497, 0.6723, 0.9294], ["O", 0.9955, 0.9967, 0.9642], ["Zr", 0.2208, 0.5467, 0.8722], ["Zr", 0.5331, 0.2351, 0.9278], ["O", 0.509, 0.0225, 0.9609], ["O", 0.344, 0.1796, 0.6625], ["O", 0.446, 0.254, 0.7949], ["O", 0.4807, 0.5125, 0.9616], ["Zr", 0.6737, 0.6358, 0.6966], ["O", 0.7905, 0.4546, 0.7742], ["Zr", 0.9447, 0.6545, 0.7534], ["Zr", 0.492, 0.8244, 0.6973], ["O", 0.1641, 0.3275, 0.9643], ["Zr", 0.4302, 0.5558, 0.7553], ["O", 0.31, 0.5046, 0.913], ["Zr", 0.9223, 0.8917, 0.8205], ["Zr", 0.3053, 0.8032, 0.7578], ["O", 0.0258, 0.527, 0.8466], ["Zr", 0.3431, 0.3309, 0.6939], ["O", 0.9616, 0.2665, 0.721], ["O", 0.0216, 0.0402, 0.8555], ["O", 0.6317, 0.2962, 0.6642], ["O", 0.8143, 0.654, 0.6639], ["O", 0.7665, 0.9334, 0.8036], ["O", 0.2926, 0.6494, 0.7262], ["O", 0.6761, 0.1943, 0.905], ["O", 0.9979, 0.5112, 0.9627], ["O", 0.166, 0.8611, 0.6671], ["Zr", 0.1119, 0.945, 0.7036], ["O", 0.0142, 0.3836, 0.8945], ["O", 0.3035, 0.9053, 0.7979], ["O", 0.8168, 0.4976, 0.9022], ["O", 0.85, 0.0238, 0.9089], ["O", 0.5609, 0.9637, 0.8322], ["O", 0.6898, 0.9944, 0.7153], ["O", 0.0899, 0.1006, 0.7965], ["O", 0.4798, 0.432, 0.8386], ["Zr", 0.0862, 0.2216, 0.7598], ["O", 0.2998, 0.7035, 0.8388], ["O", 0.1703, 0.8251, 0.9625], ["O", 0.4901, 0.3718, 0.9066], ["O", 0.3227, 0.117, 0.846], ["O", 0.8214, 0.163, 0.9641], ["O", 0.3553, 0.6998, 0.962], ["O", 0.1886, 0.351, 0.8537], ["O", 0.1784, 0.3445, 0.6672], ["O", 0.5166, 0.4543, 0.7212], ["O", 0.8567, 0.685, 0.9608], ["Zr", 0.6363, 0.4403, 0.8054], ["O", 0.6373, 0.2522, 0.7231], ["Zr", 0.3259, 0.8554, 0.9316], ["Zr", 0.466, 0.0931, 0.8152], ["Zr", 0.8737, 0.0718, 0.6968], ["O", 0.3035, 0.1318, 0.715], ["O", 0.663, 0.2584, 0.8336], ["O", 0.2692, 0.3806, 0.7843], ["Zr", 0.1165, 0.4789, 0.7016], ["Zr", 0.8712, 0.8616, 0.9321], ["O", 0.3543, 0.1971, 0.961], ["O", 0.6337, 0.1388, 0.7806], ["O", 0.8411, 0.1714, 0.6626]]}, "structure_after_r2scan": {"lattice_angstrom": [[9.228, 5.328, 0.0], [-9.228, 5.328, 0.0], [0.0, 0.0, 43.701]], "sites_fractional": [["Si", 0.0013, 0.4986, 0.6279], ["Si", 0.1659, 0.8356, 0.6288], ["Si", 0.9975, 0.9953, 0.6283], ["Si", 0.1655, 0.3329, 0.6278], ["Si", 0.3329, 0.6654, 0.6275], ["Si", 0.3351, 0.1672, 0.6247], ["Si", 0.4974, 0.4961, 0.6256], ["Si", 0.666, 0.8284, 0.628], ["Si", 0.5014, 0.9959, 0.6258], ["Si", 0.6604, 0.3248, 0.6279], ["Si", 0.8294, 0.661, 0.6276], ["Si", 0.8335, 0.1659, 0.626], ["C", 0.1667, 0.6683, 0.614], ["C", 0.3341, 0.9985, 0.6128], ["C", 0.164, 0.1642, 0.6136], ["C", 0.331, 0.498, 0.6128], ["C", 0.5008, 0.8296, 0.6127], ["C", 0.5002, 0.3328, 0.6113], ["C", 0.6647, 0.6637, 0.6126], ["C", 0.8323, 0.9963, 0.6134], ["C", 0.6663, 0.1633, 0.6121], ["C", 0.8313, 0.4946, 0.6143], ["C", 0.9978, 0.8302, 0.6137], ["C", 0.0009, 0.3328, 0.6127], ["Si", 0.1666, 0.6673, 0.5702], ["Si", 0.3332, 0.9992, 0.5695], ["Si", 0.1655, 0.1662, 0.5698], ["Si", 0.3325, 0.4995, 0.5696], ["Si", 0.5004, 0.8325, 0.5695], ["Si", 0.5005, 0.3336, 0.5689], ["Si", 0.6662, 0.6664, 0.5695], ["Si", 0.8329, 0.9987, 0.5699], ["Si", 0.6666, 0.1663, 0.5693], ["Si", 0.8328, 0.4987, 0.5703], ["Si", 0.9996, 0.8327, 0.5701], ["Si", 0.0005, 0.3336, 0.5696], ["C", 0.1667, 0.5, 0.5552], ["C", 0.3333, 0.8333, 0.5552], ["C", 0.1667, 1.0, 0.5552], ["C", 0.3333, 0.3333, 0.5552], ["C", 0.5, 0.6667, 0.5552], ["C", 0.5, 0.1667, 0.5552], ["C", 0.6667, 0.5, 0.5552], ["C", 0.8333, 0.8333, 0.5552], ["C", 0.6667, 1.0, 0.5552], ["C", 0.8333, 0.3333, 0.5552], ["C", 0.0, 0.6667, 0.5552], ["C", 0.0, 0.1667, 0.5552], ["Si", 0.1667, 0.5, 0.5119], ["Si", 0.3333, 0.8333, 0.5119], ["Si", 0.1667, 1.0, 0.5119], ["Si", 0.3333, 0.3333, 0.5119], ["Si", 0.5, 0.6667, 0.5119], ["Si", 0.5, 0.1667, 0.5119], ["Si", 0.6667, 0.5, 0.5119], ["Si", 0.8333, 0.8333, 0.5119], ["Si", 0.6667, 1.0, 0.5119], ["Si", 0.8333, 0.3333, 0.5119], ["Si", 0.0, 0.6667, 0.5119], ["Si", 0.0, 0.1667, 0.5119], ["C", 0.1667, 0.6667, 0.4974], ["C", 0.3333, 0.0, 0.4974], ["C", 0.1667, 0.1667, 0.4974], ["C", 0.3333, 0.5, 0.4974], ["C", 0.5, 0.8333, 0.4974], ["C", 0.5, 0.3333, 0.4974], ["C", 0.6667, 0.6667, 0.4974], ["C", 0.8333, 0.0, 0.4974], ["C", 0.6667, 0.1667, 0.4974], ["C", 0.8333, 0.5, 0.4974], ["C", 0.0, 0.8333, 0.4974], ["C", 0.0, 0.3333, 0.4974], ["Si", 0.1667, 0.6667, 0.4542], ["Si", 0.3333, 0.0, 0.4542], ["Si", 0.1667, 0.1667, 0.4542], ["Si", 0.3333, 0.5, 0.4542], ["Si", 0.5, 0.8333, 0.4542], ["Si", 0.5, 0.3333, 0.4542], ["Si", 0.6667, 0.6667, 0.4542], ["Si", 0.8333, 0.0, 0.4542], ["Si", 0.6667, 0.1667, 0.4542], ["Si", 0.8333, 0.5, 0.4542], ["Si", 0.0, 0.8333, 0.4542], ["Si", 0.0, 0.3333, 0.4542], ["C", 1.0, 0.5, 0.44], ["C", 0.1667, 0.8333, 0.44], ["C", 0.0, 0.0, 0.44], ["C", 0.1667, 0.3333, 0.44], ["C", 0.3333, 0.6667, 0.44], ["C", 0.3333, 0.1667, 0.44], ["C", 0.5, 0.5, 0.44], ["C", 0.6667, 0.8333, 0.44], ["C", 0.5, 1.0, 0.44], ["C", 0.6667, 0.3333, 0.44], ["C", 0.8333, 0.6667, 0.44], ["C", 0.8333, 0.1667, 0.44], ["Si", 1.0, 0.5, 0.3966], ["Si", 0.1667, 0.8333, 0.3966], ["Si", 0.0, 0.0, 0.3966], ["Si", 0.1667, 0.3333, 0.3966], ["Si", 0.3333, 0.6667, 0.3966], ["Si", 0.3333, 0.1667, 0.3966], ["Si", 0.5, 0.5, 0.3966], ["Si", 0.6667, 0.8333, 0.3966], ["Si", 0.5, 1.0, 0.3966], ["Si", 0.6667, 0.3333, 0.3966], ["Si", 0.8333, 0.6667, 0.3966], ["Si", 0.8333, 0.1667, 0.3966], ["C", 0.1667, 0.6667, 0.3822], ["C", 0.3333, 0.0, 0.3822], ["C", 0.1667, 0.1667, 0.3822], ["C", 0.3333, 0.5, 0.3822], ["C", 0.5, 0.8333, 0.3822], ["C", 0.5, 0.3333, 0.3822], ["C", 0.6667, 0.6667, 0.3822], ["C", 0.8333, 0.0, 0.3822], ["C", 0.6667, 0.1667, 0.3822], ["C", 0.8333, 0.5, 0.3822], ["C", 0.0, 0.8333, 0.3822], ["C", 0.0, 0.3333, 0.3822], ["H", 0.1667, 0.6667, 0.3577], ["H", 0.3333, 0.0, 0.3577], ["H", 0.1667, 0.1667, 0.3577], ["H", 0.3333, 0.5, 0.3577], ["H", 0.5, 0.8333, 0.3577], ["H", 0.5, 0.3333, 0.3577], ["H", 0.6667, 0.6667, 0.3577], ["H", 0.8333, 0.0, 0.3577], ["H", 0.6667, 0.1667, 0.3577], ["H", 0.8333, 0.5, 0.3577], ["H", 0.0, 0.8333, 0.3577], ["H", 0.0, 0.3333, 0.3577], ["Si", 0.0001, 0.5006, 0.0], ["Si", 0.1661, 0.8321, 0.9999], ["Si", 0.0008, 0.0012, 0.0006], ["Si", 0.1647, 0.334, 0.0008], ["Si", 0.3346, 0.6711, 0.0002], ["Si", 0.3357, 0.172, 0.9992], ["Si", 0.4969, 0.5017, 0.9999], ["Si", 0.6702, 0.8377, 0.0001], ["Si", 0.5031, 0.0063, 0.9996], ["Si", 0.6669, 0.3362, 0.0], ["Si", 0.8368, 0.6682, 0.999], ["Si", 0.8329, 0.1681, 0.0006], ["C", 0.1674, 0.6675, 0.0145], ["C", 0.3338, 0.0026, 0.0129], ["C", 0.1682, 0.1679, 0.0142], ["C", 0.3322, 0.5029, 0.0145], ["C", 0.5031, 0.8384, 0.0138], ["C", 0.5003, 0.3369, 0.0142], ["C", 0.668, 0.6683, 0.0129], ["C", 0.8345, 0.0019, 0.0148], ["C", 0.6669, 0.1698, 0.0146], ["C", 0.8338, 0.5019, 0.014], ["C", 0.0012, 0.834, 0.0143], ["C", 0.9991, 0.3343, 0.0144], ["Si", 0.1667, 0.6665, 0.0576], ["Si", 0.3334, 0.0006, 0.0571], ["Si", 0.1672, 0.1666, 0.0575], ["Si", 0.3329, 0.5005, 0.0576], ["Si", 0.5008, 0.8346, 0.0574], ["Si", 0.4998, 0.3339, 0.0574], ["Si", 0.6671, 0.6668, 0.0571], ["Si", 0.8333, 0.0001, 0.0577], ["Si", 0.6664, 0.167, 0.0576], ["Si", 0.8333, 0.5004, 0.0574], ["Si", 0.0002, 0.833, 0.0575], ["Si", 0.9997, 0.3335, 0.0576], ["C", 0.1667, 0.5, 0.0719], ["C", 0.3333, 0.8333, 0.0719], ["C", 0.1667, 1.0, 0.0719], ["C", 0.3333, 0.3333, 0.0719], ["C", 0.5, 0.6667, 0.0719], ["C", 0.5, 0.1667, 0.0719], ["C", 0.6667, 0.5, 0.0719], ["C", 0.8333, 0.8333, 0.0719], ["C", 0.6667, 1.0, 0.0719], ["C", 0.8333, 0.3333, 0.0719], ["C", 0.0, 0.6667, 0.0719], ["C", 0.0, 0.1667, 0.0719], ["Si", 0.1667, 0.5, 0.1152], ["Si", 0.3333, 0.8333, 0.1152], ["Si", 0.1667, 1.0, 0.1152], ["Si", 0.3333, 0.3333, 0.1152], ["Si", 0.5, 0.6667, 0.1152], ["Si", 0.5, 0.1667, 0.1152], ["Si", 0.6667, 0.5, 0.1152], ["Si", 0.8333, 0.8333, 0.1152], ["Si", 0.6667, 1.0, 0.1152], ["Si", 0.8333, 0.3333, 0.1152], ["Si", 0.0, 0.6667, 0.1152], ["Si", 0.0, 0.1667, 0.1152], ["C", 0.1667, 0.6667, 0.1297], ["C", 0.3333, 0.0, 0.1297], ["C", 0.1667, 0.1667, 0.1297], ["C", 0.3333, 0.5, 0.1297], ["C", 0.5, 0.8333, 0.1297], ["C", 0.5, 0.3333, 0.1297], ["C", 0.6667, 0.6667, 0.1297], ["C", 0.8333, 0.0, 0.1297], ["C", 0.6667, 0.1667, 0.1297], ["C", 0.8333, 0.5, 0.1297], ["C", 0.0, 0.8333, 0.1297], ["C", 0.0, 0.3333, 0.1297], ["Si", 0.1667, 0.6667, 0.1729], ["Si", 0.3333, 0.0, 0.1729], ["Si", 0.1667, 0.1667, 0.1729], ["Si", 0.3333, 0.5, 0.1729], ["Si", 0.5, 0.8333, 0.1729], ["Si", 0.5, 0.3333, 0.1729], ["Si", 0.6667, 0.6667, 0.1729], ["Si", 0.8333, 0.0, 0.1729], ["Si", 0.6667, 0.1667, 0.1729], ["Si", 0.8333, 0.5, 0.1729], ["Si", 0.0, 0.8333, 0.1729], ["Si", 0.0, 0.3333, 0.1729], ["C", 1.0, 0.5, 0.1871], ["C", 0.1667, 0.8333, 0.1871], ["C", 0.0, 0.0, 0.1871], ["C", 0.1667, 0.3333, 0.1871], ["C", 0.3333, 0.6667, 0.1871], ["C", 0.3333, 0.1667, 0.1871], ["C", 0.5, 0.5, 0.1871], ["C", 0.6667, 0.8333, 0.1871], ["C", 0.5, 1.0, 0.1871], ["C", 0.6667, 0.3333, 0.1871], ["C", 0.8333, 0.6667, 0.1871], ["C", 0.8333, 0.1667, 0.1871], ["Si", 1.0, 0.5, 0.2305], ["Si", 0.1667, 0.8333, 0.2305], ["Si", 0.0, 0.0, 0.2305], ["Si", 0.1667, 0.3333, 0.2305], ["Si", 0.3333, 0.6667, 0.2305], ["Si", 0.3333, 0.1667, 0.2305], ["Si", 0.5, 0.5, 0.2305], ["Si", 0.6667, 0.8333, 0.2305], ["Si", 0.5, 1.0, 0.2305], ["Si", 0.6667, 0.3333, 0.2305], ["Si", 0.8333, 0.6667, 0.2305], ["Si", 0.8333, 0.1667, 0.2305], ["C", 0.1667, 0.6667, 0.2449], ["C", 0.3333, 0.0, 0.2449], ["C", 0.1667, 0.1667, 0.2449], ["C", 0.3333, 0.5, 0.2449], ["C", 0.5, 0.8333, 0.2449], ["C", 0.5, 0.3333, 0.2449], ["C", 0.6667, 0.6667, 0.2449], ["C", 0.8333, 0.0, 0.2449], ["C", 0.6667, 0.1667, 0.2449], ["C", 0.8333, 0.5, 0.2449], ["C", 0.0, 0.8333, 0.2449], ["C", 0.0, 0.3333, 0.2449], ["H", 0.1667, 0.6667, 0.2694], ["H", 0.3333, 0.0, 0.2694], ["H", 0.1667, 0.1667, 0.2694], ["H", 0.3333, 0.5, 0.2694], ["H", 0.5, 0.8333, 0.2694], ["H", 0.5, 0.3333, 0.2694], ["H", 0.6667, 0.6667, 0.2694], ["H", 0.8333, 0.0, 0.2694], ["H", 0.6667, 0.1667, 0.2694], ["H", 0.8333, 0.5, 0.2694], ["H", 0.0, 0.8333, 0.2694], ["H", 0.0, 0.3333, 0.2694], ["O", 0.8256, 0.7015, 0.7254], ["Zr", 0.2907, 0.3178, 0.9326], ["Zr", 0.2644, 0.246, 0.8216], ["O", 0.6575, 0.3318, 0.9629], ["Zr", 0.7884, 0.2774, 0.7481], ["O", 0.6646, 0.8196, 0.6668], ["O", 0.5444, 0.6954, 0.7213], ["O", 0.7154, 0.7347, 0.843], ["O", 0.9351, 0.7312, 0.7953], ["Zr", 0.165, 0.9848, 0.8793], ["O", 0.1169, 0.8101, 0.7353], ["O", 0.3421, 0.0205, 0.9089], ["O", 0.4902, 0.4872, 0.6636], ["O", 0.9479, 0.4807, 0.7279], ["O", 0.0652, 0.8235, 0.8476], ["Zr", 0.6929, 0.0398, 0.9303], ["O", 0.9155, 0.2247, 0.7802], ["Zr", 0.4851, 0.1289, 0.6932], ["O", 0.8507, 0.1861, 0.8522], ["O", 0.2263, 0.3688, 0.7267], ["O", 0.5668, 0.5565, 0.7849], ["Zr", 0.6044, 0.5519, 0.8703], ["O", 0.0087, 0.8212, 0.9095], ["Zr", 0.1121, 0.6974, 0.8204], ["O", 0.4043, 0.9283, 0.7207], ["O", 0.0177, 0.4978, 0.6651], ["O", 0.6748, 0.8396, 0.9613], ["O", 0.7392, 0.4991, 0.8466], ["O", 0.1033, 0.6259, 0.7773], ["Zr", 0.5281, 0.7519, 0.8225], ["O", 0.454, 0.6239, 0.8615], ["Zr", 0.8226, 0.368, 0.8658], ["O", 0.9925, 0.992, 0.6668], ["O", 0.1776, 0.6803, 0.9056], ["O", 0.0096, 0.0382, 0.7268], ["O", 0.5067, 0.8495, 0.9146], ["Zr", 0.0015, 0.1886, 0.8803], ["O", 0.3414, 0.6693, 0.6649], ["O", 0.4206, 0.708, 0.7801], ["O", 0.5019, 0.9847, 0.6637], ["O", 0.6719, 0.6857, 0.9105], ["Zr", 0.9777, 0.614, 0.929], ["Zr", 0.7535, 0.1023, 0.8114], ["O", 0.1594, 0.1562, 0.9045], ["Zr", 0.4955, 0.6651, 0.9323], ["O", 0.9912, 0.99, 0.9636], ["Zr", 0.2166, 0.5353, 0.8707], ["Zr", 0.5285, 0.2245, 0.9284], ["O", 0.5062, 0.016, 0.9607], ["O", 0.341, 0.1756, 0.6622], ["O", 0.4343, 0.2333, 0.7943], ["O", 0.4788, 0.5041, 0.9622], ["Zr", 0.6624, 0.626, 0.696], ["O", 0.7743, 0.4348, 0.7744], ["Zr", 0.9268, 0.634, 0.7535], ["Zr", 0.4818, 0.8156, 0.6965], ["O", 0.1648, 0.3265, 0.9638], ["Zr", 0.4177, 0.5383, 0.7548], ["O", 0.3218, 0.5026, 0.9112], ["Zr", 0.9136, 0.8751, 0.8208], ["Zr", 0.2866, 0.7867, 0.7559], ["O", 0.0131, 0.5101, 0.8457], ["Zr", 0.334, 0.3238, 0.693], ["O", 0.949, 0.2479, 0.7213], ["O", 0.0251, 0.0359, 0.8543], ["O", 0.6274, 0.2923, 0.6641], ["O", 0.8119, 0.6541, 0.6644], ["O", 0.7549, 0.9173, 0.8036], ["O", 0.2726, 0.634, 0.7246], ["O", 0.6695, 0.1825, 0.905], ["O", 0.9969, 0.5046, 0.9629], ["O", 0.1675, 0.8593, 0.6663], ["Zr", 0.1117, 0.9403, 0.7026], ["O", 0.0173, 0.3732, 0.8943], ["O", 0.2905, 0.8898, 0.7962], ["O", 0.8195, 0.4843, 0.9029], ["O", 0.8444, 0.0128, 0.9086], ["O", 0.549, 0.9456, 0.8305], ["O", 0.677, 0.9863, 0.7152], ["O", 0.0781, 0.0791, 0.7953], ["O", 0.4644, 0.4036, 0.839], ["Zr", 0.0741, 0.2028, 0.7593], ["O", 0.2858, 0.6919, 0.838], ["O", 0.1681, 0.8189, 0.9622], ["O", 0.4871, 0.3607, 0.9068], ["O", 0.3133, 0.0949, 0.8454], ["O", 0.8194, 0.1572, 0.9636], ["O", 0.3503, 0.6918, 0.9626], ["O", 0.18, 0.3391, 0.8522], ["O", 0.174, 0.34, 0.6665], ["O", 0.5046, 0.4427, 0.7209], ["O", 0.8516, 0.6773, 0.9608], ["Zr", 0.6215, 0.4193, 0.806], ["O", 0.6268, 0.241, 0.7232], ["Zr", 0.3228, 0.8458, 0.9314], ["Zr", 0.454, 0.0724, 0.8147], ["Zr", 0.8594, 0.0534, 0.6959], ["O", 0.2961, 0.1244, 0.7146], ["O", 0.6562, 0.2417, 0.8325], ["O", 0.2578, 0.3583, 0.7839], ["Zr", 0.0978, 0.4604, 0.702], ["Zr", 0.8651, 0.8508, 0.9322], ["O", 0.3501, 0.1909, 0.9609], ["O", 0.6249, 0.1208, 0.78], ["O", 0.8402, 0.1673, 0.663]]}, "definitions": "The barrier for holes is the channel's valence edge less the insulator's, and that for electrons is the insulator's conduction edge less the channel's. By our own rule, the glass's valence edge passes over one filled level for every 20 anions, which in oxides usually puts it 0.2 to 0.7 eV under the highest, and with nitrogen can put it further. Its conduction edge passes over up to as many empty levels that are spread over fewer than ten atoms.", "run_times": ["r²SCAN and HSE06 on the channel's crystal (8 atoms): 8 s on 16 vCPUs (Intel Xeon).", "melt, quench and vibrations of the glass with PET-MAD, 6 runs (99 atoms): 888 to 1,535 s each on 4 vCPUs (AMD EPYC, Intel Xeon).", "r²SCAN relaxation of the glass in the DFT code, 6 runs (99 atoms): 70 to 394 s each on 16 vCPUs (AMD EPYC, Intel Xeon).", "levels of the glass in the DFT code, once with HSE06 and twice with dielectric-dependent PBE0, 6 runs (99 atoms): 195 to 486 s each on 16 vCPUs (AMD EPYC, Intel Xeon).", "melt and quench of the insulator on the channel with PET-MAD, 10 runs (273 atoms): 609 to 1,631 s each on 16 vCPUs (AMD EPYC, Intel Xeon).", "r²SCAN relaxation of the stack in the DFT code, 10 runs (369 atoms): 152 to 483 s each on 16 vCPUs (AMD EPYC, Intel Xeon)."]}